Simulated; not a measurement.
{"formula": "LiPuBr5", "space_group": "C2/c", "property": "orbital make-up of the electronic states", "method": {"name": "r²SCAN+U (U = 1 eV on Pu), with Löwdin's projections of the states", "program": "dft", "known_error": "We haven't tested it with a U on an f shell, and without a U another choice of orbitals often changes a share by 10 to 60% of itself, and typically moves a centre by 0.1 eV, or by 0.3 for an early metal's d and 0.7 for a metal's p."}, "notes": ["The DFT code projects the states on free atoms' orbitals, made orthogonal by Löwdin's method, and our own script averages over energy, so counts and shares are approximate.", "A shell's centre is the mean energy of the middle 80% of its filled states, over all its element's atoms, and its marks are the means around their 10% and 90% points. Its count includes its share of the bonds, so a formally empty shell has one too.", "Energies are from the valence-band top, and states are counted down to −12 eV, or −17 for Pu 6d and Br 4p. A shell may have gaps between its marks, so its centre is a mean and needn't be a level. Weight in a distant band can pull a mark far out, and the centre too.", "The U lowers the filled states of the shell that it acts on and raises the empty ones, so these figures depend on its size.", "In reality the 5f states of Pu are much changed by spin–orbit coupling and by correlation, which are left out, so their figures are only a rough guide.", "The shares of the highest filled and the lowest empty state are means over any states that are degenerate with them. Those within 0.3 eV can differ, since a flatter band nearby can outweigh that state.", "The rest of the states lies in shells that aren't named, such as most elements' outer s, or in no orbital, as between the atoms. Most metals' empty p shells aren't projected on, so their neighbours' counts and shares take in part of that weight.", "The d shell of Pu is wide enough to take in part of the neighbours' states, so its weight in the filled states can be too high.", "These states are calculated without spin–orbit coupling, which would split Br 4p.", "The remaining notes are on the crystal's structure and ground state.", "r²SCAN+U can choose the wrong magnetic order, or give one to a crystal that really has none."], "caution": "The crystal's structure or ground state is in some doubt; see the notes after the results.", "structure": {"cell": {"a": 10.891, "b": 10.001, "c": 10.493, "beta": 117.75}, "sites": [["Li", "4e", 0, 0.1289, 0.25], ["Pu", "4c", 0.25, 0.25, 0], ["Br", "4e", 0, 0.68, 0.25], ["Br", "8f", 0.114, 0.3015, 0.1572], ["Br", "8f", 0.17, 0.0119, 0.4767]], "relaxed_in": "r²SCAN+U (U = 1 eV on Pu)", "starting_structure": "a calculated one from the Alexandria database"}, "values": {"filled_shells": {"Pu 6d": {"electrons_per_atom": 2.2, "centre_eV": null, "lower_mark_eV": null, "upper_mark_eV": -1.2}, "Pu 5f": {"electrons_per_atom": 4.9, "centre_eV": -1.81, "lower_mark_eV": -2.4, "upper_mark_eV": -0.5}, "Br 4p": {"electrons_per_atom": 5.3, "centre_eV": -1.26, "lower_mark_eV": -2.5, "upper_mark_eV": -0.3}}, "shares_within_0.3_eV_of_the_valence_band_top_percent": {"Br 4p": 92, "Pu 5f": 7, "Pu 6d": 1, "the rest": 1}, "shares_within_0.3_eV_of_the_conduction_band_bottom_percent": {"Pu 5f": 83, "Br 4p": 16, "the rest": 1}, "shares_of_the_highest_filled_state_percent": {"Br 4p": 83, "Pu 5f": 16, "the rest": 1}, "shares_of_the_lowest_empty_state_percent": {"Pu 5f": 94, "Br 4p": 5, "the rest": 1}, "other_spins_edge_below_the_valence_band_top_eV": 0.14, "other_spins_edge_above_the_conduction_band_bottom_eV": 1.26, "top_and_bottom_have_opposite_spins": false}, "ground_state": {"method": "r²SCAN+U", "program": "dft", "energy_above_hull_meV_per_atom": 55, "magnetic_order": "ferromagnetic", "kind_of_order_is_decided_in_this_method": false}, "notes_on_the_results": {"notes": ["Part of Pu 6d lies far down, among the s bands, which pull its lower mark down to −13.6 eV, and can pull its centre too, which comes out at −4.00 eV, so neither is given as a value.", "The remaining notes are on the crystal's structure and ground state.", "The ground state's moments on plutonium are the spins alone, without the orbital moments that spin–orbit coupling brings. The real moments on plutonium, and their order, may be quite different, or they may vanish.", "The magnetic order is undecided, since the lowest states are too close to rank with confidence.", "The gap depends on the order: in r²SCAN+U and on the same k-points, another state, with opposed spins and no net moment, has a gap that is 0.10 eV wider.", "The electrons with a U may settle in several states, and this is the lowest that a search found in this cell."]}, "run_times": {"this_property": ["r²SCAN+U single point with density of states (14 atoms, 48 k-points, 384-point k-mesh for the density of states, spin-polarised): 86 s on 16 vCPUs (Intel Xeon)."]}}